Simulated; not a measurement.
{"formula": "EuNi2V2O8", "space_group": "R-3", "property": "refractive index and optical absorption", "method": {"name": "r²SCAN+U by independent particles, moved to HSE06's gap, without excitons, local fields, phonons or spin–orbit coupling", "program": "dft", "known_error": "We have no test on magnets, and in our tests on 54 other crystals with direct gaps over 1.2 eV, it missed the refractive index measured below the gap by 3% on average."}, "notes": ["HSE06 can hold up moments and open a false gap in a compound that is really a metal, as many with one d electron or a mixed valence are.", "The onsets share the error of HSE06's gap. In our tests on three rock-salt chalcogenides of divalent europium, HSE06's gap was 1 to 1.5 eV narrower than the measured one, and we have no test on its other compounds.", "Coordinates of k are in the reciprocal axes of the conventional cell.", "The remaining notes are on the crystal's structure and ground state.", "r²SCAN can make the volume of a compound of divalent Eu 5% too small.", "r²SCAN puts europium's filled 4f states too high, so the real gap may be much wider than r²SCAN's.", "r²SCAN+U can choose the wrong magnetic order, or give one to a crystal that really has none."], "caution": "Some of these results are doubtful; see the notes after them.", "structure": {"cell": {"a": 4.989, "c": 21.195}, "sites": [["Eu", "3a", 0, 0, 0], ["Ni", "6c", 0, 0, 0.1711], ["V", "6c", 0, 0, 0.4196], ["O", "6c", 0, 0, 0.3414], ["O", "18f", 0.009, 0.3243, 0.1103]], "relaxed_in": "r²SCAN+U (U = 2.4 eV on Ni and 1 eV on V)", "starting_structure": "a calculated one from the Open Quantum Materials Database"}, "values": {"refractive_index_at_long_wavelengths": 2.29, "electronic_permittivity": 5.26, "refractive_index_at_589_nm": 2.36, "refractive_index_at_589_nm_by_polarisation": {"across c": 2.44, "along c": 2.2}, "birefringence_at_long_wavelengths": 0.04, "birefringence_at_589_nm": 0.242, "abbe_number": null, "onset_of_direct_absorption_at_1_per_μm_eV": 1.76, "onset_above_band_gap_eV": 0.01, "onset_of_direct_absorption_at_10_per_μm_eV": 1.78, "direct_absorption_at_589_nm_per_μm": 8.7, "efficiency_of_an_ideal_solar_cell_0.5_μm_thick_by_direct_absorption_percent": 23.1}, "ground_state": {"method": "r²SCAN+U", "program": "dft", "energy_above_hull_meV_per_atom": 56, "magnetic_order": "ferrimagnetic", "kind_of_order_is_decided_in_this_method": false}, "notes_on_the_results": {"notes": ["Every transition is moved up by 1.57 eV, which makes the least direct gap 1.76 eV, as in HSE06. That is also its band gap, to within 0.02 eV.", "The transition across r²SCAN+U's least direct gap, at the zone-boundary point k = (0.5, 0, 0.5), is forbidden or nearly so: its Kane energy 2|p|²/m is under 0.01 eV. No transition at that point up to 3.0 eV higher has a mean Kane energy of 1 eV. But absorption is strong just above that gap, so the transition across the least direct gap doesn't describe the edge.", "Up to 9 eV, the mean ε₂, smoothed by 0.1 eV, has 7 peaks, of which the lowest in energy and the most prominent are 4.1 at 1.9 eV, 0.79 at 3.1 eV, 4.3 at 5.5 eV and 6.2 at 7.9 eV.", "Light of 589 nm lies above the direct gap, so the index there is the real part of a complex one, which we haven't tested and which can change fast with the wavelength. The mean index doesn't rise from 656 nm to 486, where it is 2.41 and 1.71, so it has no Abbe number.", "Sunlight (AM1.5G) offers 20.9 mA/cm² above the band gap of 1.75 eV, of which a film 500 nm thick on a mirror, with no reflection at its front, absorbs 17.3. With only the radiative loss of a perfect absorber with that gap, a film's efficiency would be 23.1%. That is as uncertain as the absorption near the edge.", "The shift exceeds the gap that it corrects, so the strength of the absorption near the edge is uncertain. Where that absorption is strong, the index is uncertain too, even at long wavelengths. In a magnet one shift for all transitions is crude, and those within an ion's own shell, which colour many such crystals, are missing. r²SCAN+U misplaces the f levels of Eu, so the transitions from or to them are unreliable.", "The remaining notes are on the crystal's structure and ground state.", "The magnetic order is undecided, since the lowest states are too close to rank with confidence."]}, "run_times": {"this_property": ["HSE06 single point with band energies (13 atoms, 60 k-points, bands at 11 k-points, spin-polarised): 1.8 min on 16 vCPUs (Intel Xeon).", "r²SCAN+U single point with independent-particle optics (13 atoms, 256 k-points, 135 bands, k·p interpolation between the k-points, spin-polarised): 2.9 min on 16 vCPUs (Intel Xeon).", "r²SCAN+U single point with independent-particle optics (13 atoms, 256 k-points, 1 k-point for the optics, 48 empty bands, spin-polarised): 6.0 min on 16 vCPUs (Intel Xeon).", "Together these used 2.8 vCPU-hours."]}}